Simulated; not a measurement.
{"formula": "La4CuIn", "space_group": "C2/c", "property": "electric field gradients and quadrupole couplings", "method": {"name": "r²SCAN", "program": "dft", "known_error": "In our tests on 74 crystals, 83 quadrupole couplings of various elements lay typically 10% from the measured ones, and within 25% four times in five, though small ones can be far off."}, "notes": ["The gradients are for atoms at rest. Vzz is the tensor's principal value of largest size. A coupling is the size of eQVzz/h, for the isotope's tabulated quadrupole moment Q (Stone, IAEA, INDC(NDS)-0833, 2021). A site's number counts its element's sites in the structure's order.", "Spin–orbit coupling is left out, which can move the gradients at and beside In. In our tests it moved some heavy elements' by next to nothing, and Bi's in Bi₂Se₃ by over half."], "caution": "Some of these results are doubtful; see the notes after them.", "structure": {"cell": {"a": 9.018, "b": 14.723, "c": 6.085, "beta": 113.88}, "sites": [["La", "8f", 0.1168, 0.1944, 0.076], ["La", "8f", 0.2202, 0.4219, 0.3571], ["Cu", "4e", 0, 0.995, 0.25], ["In", "4e", 0, 0.6134, 0.25]], "relaxed_in": "r²SCAN", "starting_structure": "a calculated one from the Alexandria database"}, "values": {"sites": {"La1": {"Vzz_1e21_V_per_m2": -15.0, "asymmetry": 0.94, "isotope": "139La", "quadrupole_coupling_size_MHz": 74.6, "highest_NQR_line_MHz": 14.5}, "La2": {"Vzz_1e21_V_per_m2": -3.77, "asymmetry": 0.57, "isotope": "139La", "quadrupole_coupling_size_MHz": 18.8, "highest_NQR_line_MHz": 3.89}, "Cu": {"Vzz_1e21_V_per_m2": 6.19, "asymmetry": 0.72, "Vzz_axis": "at 34° to its shortest bond (to La)", "isotope": "63Cu", "quadrupole_coupling_size_MHz": 32.9, "highest_NQR_line_MHz": 17.8}, "In": {"Vzz_1e21_V_per_m2": -5.04, "asymmetry": 0.52, "isotope": "115In", "quadrupole_coupling_size_MHz": 94.0, "highest_NQR_line_MHz": 15.3}}}, "ground_state": {"method": "r²SCAN", "program": "dft", "energy_above_hull_meV_per_atom": 75, "magnetic_order": "none"}, "notes_on_the_results": {"notes": ["By Löwdin's projections, Cu's d orbitals hold 9.68 electrons, and dxy + dx²−y² − (dxz + dyz)/2 − dz² is +0.02, with z along the axis of Vzz. These counts move charge from anions to cations, so they compare only between sites with like neighbours, and to about 0.03 electron. A positive imbalance makes Vzz more positive, but uneven p orbitals, which aren't counted, often outweigh it.", "At La1, La2 and In, a coarser mesh of k-points may change the gradient by up to a quarter, or by 0.04 × 10²¹ V/m² where it is small.", "Where the asymmetry is near 1, Vzz's sign and axis say little."]}, "run_times": {"this_property": ["r²SCAN single point with electric field gradients, 2 runs (12 atoms): 37 s (288 k-points) and 60 s (588 k-points) on 16 vCPUs (Intel Xeon).", "r²SCAN single point (12 atoms, 288 k-points): 49 s on 16 vCPUs (Intel Xeon).", "Together these used 39 vCPU-minutes."]}}